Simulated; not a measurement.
{"formula": "Ti10CoSnSb4", "space_group": "I422", "property": "magnetic ground state among collinear orders", "method": {"name": "r²SCAN", "program": "dft", "known_error": "On metals of V to Ni other than oxides and halides in our tests, it told rightly whether a magnet has a net moment or is an antiferromagnet in 82 of 96, made strong magnets' net moments 14% too large on average, and gave moments to 13 of 22 that have no magnetic order. Its competing phases and elements may have used any of our builds. Put on one zero, their energies agreed within 0.13 meV per atom in nine of ten, but about one magnetic run in fifty ended in another state."}, "notes": ["The moments are spins alone, and a site's is that within a sphere whose radius is about 0.4 of its atom's shortest bond.", "A label such as Ti1 counts that element's sites, in the structure's order.", "The values with spin–orbit coupling rest on a further run, with no atom moved and the spins started along c. All the others leave it out.", "Moments that are too large can reverse the polarisation's sign, as they do in iron.", "r²SCAN puts the magnetic metals Cr, Fe and Co too low in energy beside many of their compounds, so one that has been made can seem unstable, most of all where that element is among its competing phases.", "In our tests r²SCAN made most magnetic metals' net moments too large, a few by over half. A weak moment can be several times too large, and even a large one may not be real."], "caution": "Some of these results are doubtful; see the notes after them.", "structure": {"cell": {"a": 10.457, "c": 5.234}, "sites": [["Ti", "4c", 0, 0.5, 0], ["Ti", "16k", 0.0752, 0.2188, 0.2381], ["Co", "2a", 0, 0, 0], ["Sn", "2b", 0, 0, 0.5], ["Sb", "8j", 0.1634, 0.6634, 0.25]], "relaxed_in": "r²SCAN", "starting_structure": "a calculated one, made by putting other elements into a structure from the Materials Project or the Crystallography Open Database and relaxing it with the learned potential PET-OMat"}, "values": {"magnetic_order": "ferromagnetic", "kind_of_order_is_decided_in_this_method": true, "net_moment_μB_per_formula_unit": 1.68, "magnetisation_T": 0.068, "site_moments_μB": {"Ti1": -0.05, "Ti2": 0.03, "Co": 1.57}, "spin_polarisation_at_fermi_level_percent": -13, "with_spin_orbit": {"sizes_of_spin_moments_μB": {"Co": 1.57}, "net_spin_moment_μB_per_formula_unit": 1.64}, "without_it_on_the_same_k_points": {"sizes_of_spin_moments_μB": {"Co": 1.57}, "net_spin_moment_μB_per_formula_unit": 1.64}, "list_of_orders": [{"order": "parallel spins", "energy_meV_per_magnetic_atom": 0}, {"order": "spins opposed in none of the Co–Co pairs at 5.23 Å and half at 7.84 Å", "energy_meV_per_magnetic_atom": 7.7}, {"order": "spins opposed in none of the Co–Co pairs at 5.23 Å and 3/4 at 7.84 Å", "energy_meV_per_magnetic_atom": 15.0}, {"order": "spins opposed in none of the Co–Co pairs at 5.23 Å and all at 7.84 Å", "energy_meV_per_magnetic_atom": 23}, {"order": "spins opposed in all of the Co–Co pairs at 5.23 Å and half at 7.84 Å", "energy_meV_per_magnetic_atom": 53}]}, "ground_state": {"method": "r²SCAN", "program": "dft", "energy_above_hull_meV_per_atom": 12}, "notes_on_the_results": {"notes": ["By their coarse meshes of k-points, the list's energies can be several meV off.", "The polarisation is averaged over about 0.1 eV, and is negative since it favours the minority spin.", "This is the lowest state found from six collinear starts. The list's distances and energies, per Co, are from rougher runs with fewer k-points, on the structure relaxed from parallel spins. With the full k-points, and relaxed only where that promised a gain, the best other state lies 8.4 meV per Co higher. The list leaves out the state without moments, which lies at +232."]}}